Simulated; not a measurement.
{"formula": "Cr2FeIr6", "space_group": "Fmmm", "property": "Mössbauer parameters", "of": {"nucleus": "193Ir"}, "method": {"name": "r²SCAN", "program": "dft", "known_error": "These runs use the DFT code's usual PAW data, as the ground state did."}, "notes": ["The hyperfine field rests on the calculated magnetic order, leaves out its orbital and dipolar parts, which can be as large, and isn't given as a value. It has hardly been tested at this nucleus, and may be several times off.", "Spin–orbit coupling is left out, which can move the gradients at and beside Ir. In our tests it moved some heavy elements' by next to nothing, and Bi's in Bi₂Se₃ by over half.", "The gradients are those of the magnetic state, whose order, uneven filling of the orbitals or slight distortion can give a site a gradient or an asymmetry that the structure's symmetry forbids.", "The remaining notes are on the crystal's structure and ground state.", "r²SCAN puts the magnetic metals Cr, Fe and Co too low in energy beside many of their compounds, so one that has been made can seem unstable, most of all where that element is among its competing phases.", "r²SCAN can give a metal moments that are too large, or that the real one lacks, and can choose the wrong order."], "caution": "Some of these results are doubtful; see the notes after them.", "values": {"sites": {"Ir1": {"isomer_shift_mm_per_s": 0.54, "quadrupole_splitting_mm_per_s": 0.76, "Vzz_1e21_V_per_m2": 4.82, "asymmetry": 0.4, "Vzz_axis": "along b", "contact_hyperfine_field_T": null}, "Ir2": {"isomer_shift_mm_per_s": 0.63, "quadrupole_splitting_mm_per_s": 0.77, "Vzz_1e21_V_per_m2": 4.94, "asymmetry": 0.25, "Vzz_axis": "at 47° to its shortest bond (to Cr)", "contact_hyperfine_field_T": null}}, "mean_isomer_shift_mm_per_s": 0.6}, "structure": {"cell": {"a": 3.813, "b": 11.241, "c": 11.446}, "sites": [["Cr", "8i", 0, 0, 0.3346], ["Fe", "4a", 0, 0, 0], ["Ir", "8h", 0, 0.3371, 0], ["Ir", "16m", 0, 0.1624, 0.1677]], "relaxed_in": "r²SCAN", "starting_structure": "a calculated one from the Alexandria database"}, "ground_state": {"method": "r²SCAN", "program": "dft", "energy_above_hull_meV_per_atom": 81, "magnetic_order": "antiferromagnetic"}, "notes_on_the_results": {"notes": ["The parameters are for atoms at rest. Velocities are for the γ ray of 73 keV. The splitting has the sign of eQVzz, for the ground level's tabulated quadrupole moment Q of +751 mb (Stone, IAEA, INDC(NDS)-0833, 2021). A site's number counts its element's sites in the structure's order.", "At Ir1, a coarser mesh of k-points changes the quadrupole splitting by 0.04 mm/s.", "At Ir1 the calculation gives a contact hyperfine field of size 11.0 T.", "At Ir2, a coarser mesh of k-points changes the quadrupole splitting by 0.04 mm/s.", "At Ir2 the calculation gives a contact hyperfine field of size 5.8 T.", "By Löwdin's projections in the DFT code, Ir1's d orbitals hold 7.93 electrons, and dxy + dx²−y² − (dxz + dyz)/2 − dz² is −0.05, with z along the axis of Vzz; Ir2's d orbitals hold 7.92 electrons, and dxy + dx²−y² − (dxz + dyz)/2 − dz² is −0.04, with z along the axis of Vzz. These counts move charge from anions to cations, so they compare only between sites with like neighbours, and to about 0.03 electron. A positive imbalance makes Vzz more positive, but uneven p orbitals, which aren't counted, often outweigh it.", "The isomer shift is against Ir metal, from the density at the nucleus by a straight line that is fitted to the measured shifts of 7 sites. So few sites make the known error itself unsure, and five of them are complex ions, which we calculated in salts of our own choice."]}, "run_times": {"this_property": ["r²SCAN single point with electric field gradients (18 atoms, 768 k-points, spin-polarised): 2.1 min on 16 vCPUs (Intel Xeon).", "r²SCAN single point with electric field gradients on a coarser k-mesh as a check (18 atoms, 324 k-points, spin-polarised): 1.8 min on 16 vCPUs (Intel Xeon).", "r²SCAN single point (18 atoms, 324 k-points, spin-polarised): 1.7 min on 16 vCPUs (Intel Xeon).", "Together these used 90 vCPU-minutes."]}}